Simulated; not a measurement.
{"formula": "HgCd3Se4", "space_group": "P-43m", "property": "refractive index and optical absorption", "method": {"name": "r²SCAN+rVV10 by independent particles, moved to HSE06's gap, without excitons, local fields, phonons or spin–orbit coupling", "program": "dft", "known_error": "In our tests on 54 crystals with direct gaps over 1.2 eV, it missed the refractive index measured below the gap by 3% on average, while Abbe numbers were about a quarter too high, and absorption near the edge was often only half the measured."}, "notes": ["The onsets share the error of HSE06's gap. In our tests on 150 semiconductors to which it gave 1 to 4 eV, HSE06 missed the measured gap by 0.3 eV on average, and was up to about 1 eV too narrow in ionic ones.", "The remaining notes are on the crystal's structure and ground state.", "Without spin–orbit coupling, a narrow gap in r²SCAN+rVV10 of a compound of Sb, Te, Hg or Tl can be too wide as well as too narrow.", "With spin–orbit coupling a gap in r²SCAN+rVV10 is usually too narrow, so it needn't be nearer the real one than the gap without."], "caution": "Some of these results are doubtful; see the notes after them.", "structure": {"cell": {"a": 6.113}, "sites": [["Hg", "1a", 0, 0, 0], ["Cd", "3c", 0, 0.5, 0.5], ["Se", "4e", 0.2516, 0.2516, 0.2516]], "relaxed_in": "r²SCAN+rVV10", "starting_structure": "a calculated one from the Alexandria database"}, "values": {"refractive_index_at_long_wavelengths": 2.67, "electronic_permittivity": 7.15, "refractive_index_at_589_nm": 2.78, "abbe_number": null, "onset_of_direct_absorption_at_1_per_μm_eV": 1.09, "onset_above_band_gap_eV": 0.02, "onset_of_direct_absorption_at_10_per_μm_eV": 2.46, "direct_absorption_at_589_nm_per_μm": 7.9, "efficiency_of_an_ideal_solar_cell_0.5_μm_thick_by_direct_absorption_percent": 31.1}, "ground_state": {"method": "r²SCAN+rVV10", "program": "dft", "energy_above_hull_meV_per_atom": 9, "magnetic_order": "none"}, "notes_on_the_results": {"notes": ["Every transition is moved up by 0.50 eV, which makes the least direct gap 1.06 eV, as in HSE06. That is also its band gap.", "The transition across r²SCAN+rVV10's least direct gap, at Γ, is allowed: its Kane energy 2|p|²/m is 9.6 eV, as a mean over polarisations. That is summed over the 3 transitions within about 0.03 eV of the lowest.", "Up to 8 eV, the mean ε₂, smoothed, has peaks of 6.5 at 3.4 eV and 10 at 6.1 eV.", "Light of 589 nm lies above the direct gap, so the index there is the real part of a complex one, which we haven't tested and which can change fast with the wavelength. The index rises by 0.0506 from 656 to 486 nm, for an Abbe number of 35.2, which doesn't count, since the crystal absorbs at or near those wavelengths.", "Sunlight (AM1.5G) offers 45.1 mA/cm² above the band gap of 1.06 eV, of which a film 500 nm thick on a mirror, with no reflection at its front, absorbs 43.8. With only the radiative loss of a perfect absorber with that gap, a film's efficiency would be 31.1%.", "Spin–orbit coupling, which is left out, narrows the least direct gap by 0.13 eV, and may move the onsets by as much."]}, "run_times": {"this_property": ["HSE06 single point (8 atoms, 5×5×5 k-mesh): 24 s on 16 vCPUs (AMD EPYC).", "r²SCAN+rVV10 single point with independent-particle optics, 2 runs (8 atoms, 128 k-points): 14 s (1 k-point for the optics, 14 empty bands) and 1.9 min (41 empty bands) on 4 vCPUs (AMD EPYC).", "Together these used 15 vCPU-minutes."]}}